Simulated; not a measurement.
{"formula": "PbAlRuO6", "space_group": "P-31c", "property": "band gap", "method": {"name": "HSE06, without phonons or spin–orbit coupling", "program": "dft", "known_error": "In our one test on a magnet of a 4d or 5d metal HSE06's gap was about 2 eV wider than the measured one, and in 44 magnetic insulators of 3d metals it missed by 0.7 eV on average."}, "notes": ["Whether the gap is direct is judged in the zone of the magnetic cell, which is twice as large as the crystal's primitive cell and folds its bands.", "Spin–orbit coupling, which is left out, may change this gap.", "The remaining notes are on the crystal's structure and ground state.", "A non-collinear magnetic order, of which none was calculated, may be lower.", "The magnetic orders were compared without spin–orbit coupling, which is strong on Ru, and can change which is lowest.", "r²SCAN can choose the wrong magnetic order, or give one to a crystal that really has none."], "caution": "The crystal's structure or ground state is in some doubt; see the notes after the results.", "values": {"band_gap_eV": 1.88, "gap_type": "indirect", "least_direct_gap_eV": 1.91, "band_gap_with_spin_orbit_eV": null}, "structure": {"cell": {"a": 5.019, "c": 9.168}, "sites": [["Pb", "2b", 0, 0, 0], ["Al", "2c", "1/3", "2/3", 0.25], ["Ru", "2d", "2/3", "1/3", 0.25], ["O", "12i", 0.0071, 0.365, 0.137]], "relaxed_in": "r²SCAN", "starting_structure": "a calculated one from the Alexandria database"}, "ground_state": {"method": "r²SCAN", "program": "dft", "energy_above_hull_meV_per_atom": 15, "band_gap_eV": 0.69, "band_gap_with_spin_orbit_eV": 0.69, "magnetic_order": "antiferromagnetic"}, "notes_on_the_results": {"notes": ["HSE06 with spin–orbit coupling isn't set up here for magnets. The change that the coupling makes in r²SCAN would leave a gap of 1.88 eV, but what it does to this partly filled shell there needn't hold in HSE06.", "The remaining notes are on the crystal's structure and ground state.", "The ground state's band edges weren't searched for again with spin–orbit coupling, so its gap with that may be too wide."]}, "run_times": {"this_property": ["HSE06 single point with band energies (36 atoms, 16 k-points, bands at 7 k-points, spin-polarised): 2.8 min on 16 vCPUs (Intel Xeon)."]}}